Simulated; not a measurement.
{"formula": "K2UAs2O9", "space_group": "Pmmn", "property": "effective masses", "method": {"name": "r²SCAN without spin–orbit coupling or phonons, as the bare bands' conductivity masses, averaged over each edge's carriers at 300 K", "program": "The DFT code and BoltzTraP2 26.3.1"}, "notes": ["A carrier's mass is the harmonic mean over directions.", "The distance to the next band is the least at one k-point, among the states within 0.1 eV of the edge.", "A density-of-states mass gives the effective density of states at 300 K, and can lie under the conductivity mass where a band isn't parabolic.", "Values are capped at 50 mₑ. A heavier mass is only rough, and the interpolation's noise can make it far too light.", "In reality an actinide's 5f bands are much changed by spin–orbit coupling and by correlation, which are left out, so the figures for any edge that is made of them are only a rough guide.", "Coordinates of k are in the reciprocal axes of the conventional cell.", "The remaining notes are on the crystal's structure and ground state.", "Where empty 5f levels set the gap, that in r²SCAN can be far narrower than a hybrid functional's, and we haven't tested it against measurement.", "With spin–orbit coupling a gap in r²SCAN is usually too narrow, so it needn't be nearer the real one than the gap without."], "caution": "Some of these results are doubtful; see the notes after them.", "values": {"electron_mass_mₑ": "over 50", "electron_masses_by_direction_mₑ": {"along a": "over 50", "along c": "over 50", "along b": "over 50"}, "electron_density_of_states_mass_mₑ": 36, "effective_density_of_conduction_states_at_300_K_per_cm3": 5.5e+21, "conduction_bottom_at": "zone-boundary point k = (0, 0, 0.5)", "distance_to_the_next_conduction_band_eV": 0.0, "hole_mass_mₑ": 11, "hole_masses_by_direction_mₑ": {"along b": 8.3, "along c": 8.8, "along a": 24}, "hole_density_of_states_mass_mₑ": 6.3, "effective_density_of_valence_states_at_300_K_per_cm3": 4e+20, "valence_top_at": "zone-boundary point k = (0, 0, 0.5)", "distance_to_the_next_valence_band_eV": 0.0}, "structure": {"origin_choice": 2, "cell": {"a": 12.572, "b": 13.381, "c": 5.586}, "sites": [["K", "4e", 0.25, 0.0836, 0.4924], ["K", "4f", 0.5804, 0.25, 0.4787], ["U", "4c", 0, 0, 0], ["As", "4e", 0.25, 0.631, 0.0358], ["As", "4f", 0.1212, 0.25, 0.0095], ["O", "2a", 0.25, 0.25, 0.1422], ["O", "2b", 0.25, 0.75, 0.1765], ["O", "4e", 0.25, 0.6395, 0.7443], ["O", "4f", 0.1252, 0.25, 0.7168], ["O", "8g", 0.0647, 0.1497, 0.1435], ["O", "8g", 0.0731, 0.0181, 0.7284], ["O", "8g", 0.1418, 0.5799, 0.168]], "relaxed_in": "r²SCAN", "starting_structure": "a calculated one from the Materials Project"}, "ground_state": {"method": "r²SCAN", "program": "dft", "energy_above_hull_meV_per_atom": 0, "magnetic_order": "none"}, "notes_on_the_results": {"notes": ["Electrons, whose edge lies at the zone-boundary point k = (0, 0, 0.5): 180 mₑ along a, 2800 along c and 3500 along b, with a harmonic mean of 490. Their density-of-states mass, with all bands and valleys, is 36.3 mₑ. Two bands meet at the edge, to within 5 meV.", "A check of the slopes at some points suggests that the interpolation makes the electrons about 8% too heavy.", "A check of the slopes at some points suggests that the interpolation makes the holes about 13% too heavy.", "The remaining notes are on the crystal's structure and ground state.", "The ground state's band edges weren't searched for again with spin–orbit coupling, so its gap with that may be too wide."], "on_the_method": {"known_error": "We have no test on bands as narrow as its electrons' and holes', whose masses depend strongly on the functional, and whose real carriers often hop as small polarons."}}, "run_times": {"this_property": ["r²SCAN single point with band energies, 6 runs (56 atoms, 12 k-points): from 12 s (bands at 1 k-point) to 3.8 min (bands at 320 k-points) on 16 vCPUs (AMD EPYC), summing to 8.7 min.", "BoltzTraP2, band interpolation and Boltzmann transport (56 atoms, 29 bands, 66 irreducible k-points): 8 s on 4 vCPUs (AMD EPYC).", "Together these used 2.3 vCPU-hours."]}}